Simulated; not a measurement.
{"formula": "MnV2S6", "space_group": "C2/m", "property": "magnetic ground state among collinear orders", "method": {"name": "r²SCAN+rVV10", "program": "dft", "known_error": "On metals of V to Ni other than oxides and halides in our tests, it told rightly whether a magnet has a net moment or is an antiferromagnet in 82 of 96, made strong magnets' net moments 14% too large on average, and gave moments to 13 of 22 that have no magnetic order. Its competing phases and elements may have used one too. Put on one zero, their energies agreed within 0.13 meV per atom in nine of ten, but about one magnetic run in fifty ended in another state."}, "notes": ["The moments are spins alone, and a site's is that within a sphere whose radius is about 0.4 of its atom's shortest bond.", "A label such as S1 counts that element's sites, in the structure's order.", "The polarisation is averaged over about 0.1 eV.", "Moments that are too large can reverse the polarisation's sign, as they do in iron.", "In our tests, without rVV10, r²SCAN made most magnetic metals' net moments too large, a few by over half. A weak moment can be several times too large, and even a large one may not be real."], "caution": "Some of these results are doubtful; see the notes after them.", "structure": {"cell": {"a": 15.097, "b": 3.262, "c": 7, "beta": 107.49}, "sites": [["Mn", "2a", 0, 0, 0], ["V", "4i", 0.3258, 0, 0.651], ["S", "4i", 0.1623, 0, 0.0969], ["S", "4i", 0.166, 0, 0.5864], ["S", "4i", 0.4939, 0, 0.7603]], "relaxed_in": "r²SCAN+rVV10", "starting_structure": "a calculated one from the Alexandria database"}, "values": {"magnetic_order": "ferromagnetic", "kind_of_order_is_decided_in_this_method": false, "net_moment_μB_per_formula_unit": 5.02, "magnetisation_T": 0.36, "site_moments_μB": {"Mn": 2.99, "V": 1.09, "S1": -0.13, "S2": -0.09, "S3": -0.12}, "spin_polarisation_at_fermi_level_percent": 86, "list_of_orders": [{"order": "parallel spins", "energy_meV_per_magnetic_atom": 0}, {"order": "spins opposed in none of the V–V pairs at 3.08 Å, none of the Mn–V pairs at 3.42 Å and all at 6.12 Å", "energy_meV_per_magnetic_atom": 3.0}, {"order": "spins opposed in none of the V–V pairs at 3.08 Å, all of the Mn–V pairs at 3.42 Å and none at 6.12 Å", "energy_meV_per_magnetic_atom": 39}, {"order": "Mn opposed to V (spins opposed in none of the V–V pairs at 3.08 Å, all of the Mn–V pairs at 3.42 Å and all at 6.12 Å)", "energy_meV_per_magnetic_atom": 40}, {"order": "spins opposed in all of the V–V pairs at 3.08 Å, none of the Mn–V pairs at 3.42 Å and 1/3 at 6.12 Å (0.8 μB on V)", "energy_meV_per_magnetic_atom": 97}]}, "ground_state": {"method": "r²SCAN+rVV10", "program": "dft", "energy_above_hull_meV_per_atom": 22}, "notes_on_the_results": {"notes": ["By their coarse meshes of k-points, the list's energies can be several meV off.", "The magnetic order is undecided, since the lowest states are too close to rank with confidence. One of them has opposed spins and no net moment, and the values are for another.", "This is the lowest state found from 20 collinear starts. The list's distances and energies, per Mn or V atom, are from rougher runs with fewer k-points, on the structure relaxed from parallel spins. With the two compared states relaxed and with the full k-points, the best other state lies 2.8 meV per Mn or V atom higher. The list leaves out further states, from +55 up.", "It isn't a half-metal: the minority spin has a gap of 0.06 eV, but the Fermi level lies 0.10 eV below it.", "The ground state's bands, in r²SCAN+rVV10, touch or overlap only slightly, and that functional can close a real gap."]}}